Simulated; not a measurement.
{"formula": "V2RhPt5", "space_group": "Pbam", "property": "magnetic ground state among collinear orders", "method": {"name": "r²SCAN", "program": "dft", "known_error": "On metals of V to Ni other than oxides and halides in our tests, it told rightly whether a magnet has a net moment or is an antiferromagnet in 82 of 96, made strong magnets' net moments 14% too large on average, and gave moments to 13 of 22 that have no magnetic order. Its competing phases and elements may have used any of our builds. Put on one zero, their energies agreed within 0.13 meV per atom in nine of ten, but about one magnetic run in fifty ended in another state."}, "notes": ["The moments are spins alone, and a site's is that within a sphere whose radius is about 0.4 of its atom's shortest bond.", "A label such as Pt1 counts that element's sites, in the structure's order.", "The values with spin–orbit coupling rest on a further run, with no atom moved and the spins started along c. All the others leave it out.", "The polarisation is averaged over about 0.1 eV.", "Moments that are too large can reverse the polarisation's sign, as they do in iron.", "In our tests r²SCAN made most magnetic metals' net moments too large, a few by over half. A weak moment can be several times too large, and even a large one may not be real."], "caution": "Some of these results are doubtful; see the notes after them.", "values": {"magnetic_order": "ferrimagnetic", "kind_of_order_is_decided_in_this_method": true, "net_moment_μB_per_formula_unit": 1.91, "magnetisation_T": 0.19, "site_moments_μB": {"V": 1.57, "Rh": -0.58, "Pt1": -0.18, "Pt2": -0.18, "Pt3": -0.17}, "spin_polarisation_at_fermi_level_percent": 54, "with_spin_orbit": {"sizes_of_spin_moments_μB": {"V": 1.56, "Rh": 0.51, "Pt": 0.15}, "net_spin_moment_μB_per_formula_unit": 2.08}, "without_it_on_the_same_k_points": {"sizes_of_spin_moments_μB": {"V": 1.56, "Rh": 0.56, "Pt": 0.16}, "net_spin_moment_μB_per_formula_unit": 2.01}, "list_of_orders": [{"order": "the ground state's order (spins opposed in all of the Rh–V pairs at 2.70 Å, none of the V–V pairs at 3.79 Å, none at 3.86 Å, none at 3.92 Å and none at 5.50 Å)", "energy_meV_per_magnetic_atom": 0}, {"order": "spins opposed in all of the V–V pairs at 3.79 Å, all at 3.86 Å, all at 3.92 Å and none at 5.50 Å (no moment on Rh)", "energy_meV_per_magnetic_atom": 41}, {"order": "spins opposed in all of the Rh–V pairs at 2.70 Å, none of the V–V pairs at 3.79 Å, none at 3.86 Å, 2/3 at 3.92 Å and 3/5 at 5.50 Å (0.4 μB on Rh)", "energy_meV_per_magnetic_atom": 64}]}, "structure": {"cell": {"a": 5.492, "b": 10.995, "c": 3.861}, "sites": [["V", "4g", 0.2415, 0.1228, 0], ["Rh", "2b", 0, 0, 0.5], ["Pt", "2d", 0, 0.5, 0.5], ["Pt", "4g", 0.2509, 0.8767, 0], ["Pt", "4h", 0.0025, 0.7514, 0.5]], "relaxed_in": "r²SCAN", "starting_structure": "a calculated one from the Alexandria database"}, "ground_state": {"method": "r²SCAN", "program": "dft", "energy_above_hull_meV_per_atom": 0}, "notes_on_the_results": {"notes": ["By their coarse meshes of k-points, the list's energies can be several meV off.", "This is the lowest state found from 26 collinear starts. The list's distances and energies, per V, are from rougher runs with fewer k-points, on the structure relaxed from parallel spins. Some spins of a parallel start turned over by themselves, so there is no relaxed parallel state to compare with. The list leaves out further states, from +73 up."]}}